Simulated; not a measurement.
{"formula": "SrYAgS3", "space_group": "Pnma", "property": "electric field gradients and quadrupole couplings", "method": {"name": "r²SCAN", "program": "dft", "known_error": "In our tests on 74 crystals, 83 quadrupole couplings of various elements lay typically 10% from the measured ones, and within 25% four times in five, though small ones can be far off."}, "notes": ["The gradients are for atoms at rest. Vzz is the tensor's principal value of largest size. A coupling is the size of eQVzz/h, for the isotope's tabulated quadrupole moment Q (Stone, IAEA, INDC(NDS)-0833, 2021). A site's number counts its element's sites in the structure's order.", "The remaining notes are on the crystal's structure and ground state.", "r²SCAN puts Cu's and Ag's filled d levels too high, so such a compound's gap is typically 0.6 to 1.1 eV too narrow, and can close."], "caution": "Some of these results are doubtful; see the notes after them.", "structure": {"cell": {"a": 10.356, "b": 4.039, "c": 13.284}, "sites": [["Ag", "4c", 0.2369, 0.25, 0.2242], ["Sr", "4c", 0.2687, 0.25, 0.5013], ["Y", "4c", 0.0141, 0.25, 0.7446], ["S", "4c", 0.0414, 0.25, 0.115], ["S", "4c", 0.2617, 0.25, 0.8383], ["S", "4c", 0.4267, 0.25, 0.1098]], "relaxed_in": "r²SCAN", "starting_structure": "a calculated one from the Open Quantum Materials Database"}, "values": {"sites": {"Ag": {"Vzz_1e21_V_per_m2": 3.34, "asymmetry": 0.64}, "Sr": {"Vzz_1e21_V_per_m2": -1.54, "asymmetry": 0.97, "isotope": "87Sr", "quadrupole_coupling_size_MHz": 11.4, "highest_NQR_line_MHz": 1.74}, "Y": {"Vzz_1e21_V_per_m2": 3.52, "asymmetry": 0.38}, "S1": {"Vzz_1e21_V_per_m2": 4.5, "asymmetry": 0.19, "Vzz_axis": "towards a neighbouring Ag", "isotope": "33S", "quadrupole_coupling_size_MHz": 7.55, "highest_NQR_line_MHz": 3.8}, "S2": {"Vzz_1e21_V_per_m2": -3.48, "asymmetry": 0.26, "Vzz_axis": "at 87° to its shortest bond (to Ag)", "isotope": "33S", "quadrupole_coupling_size_MHz": 5.83, "highest_NQR_line_MHz": 2.95}, "S3": {"Vzz_1e21_V_per_m2": 4.96, "asymmetry": 0.15, "Vzz_axis": "towards a neighbouring Ag", "isotope": "33S", "quadrupole_coupling_size_MHz": 8.33, "highest_NQR_line_MHz": 4.18}}}, "ground_state": {"method": "r²SCAN", "program": "dft", "energy_above_hull_meV_per_atom": 29, "magnetic_order": "none"}, "notes_on_the_results": {"notes": ["By Löwdin's projections, S1's p orbital along the axis of Vzz holds 1.58 electrons, and the two across it 1.64 each on average; S2's p orbital along the axis of Vzz holds 1.65 electrons, and the two across it 1.62 each on average; S3's p orbital along the axis of Vzz holds 1.57 electrons, and the two across it 1.63 each on average. These counts move charge from anions to cations, so they compare only between sites with like neighbours, and to about 0.03 electron. In our tests an imbalance of under 0.2 electron followed the gradient poorly.", "Where the asymmetry is near 1, Vzz's sign and axis say little.", "The remaining notes are on the crystal's structure and ground state.", "Another structure of this formula, one from OQMD in space group C2/m, lies 25 meV per atom below the crystal."]}, "run_times": {"this_property": ["r²SCAN single point with electric field gradients (24 atoms, 84 k-points): 14 s on 16 vCPUs (Intel Xeon).", "r²SCAN single point (24 atoms, 84 k-points): 26 s on 16 vCPUs (Intel Xeon).", "Together these used 11 vCPU-minutes."]}}